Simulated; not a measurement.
{"formula": "C3H6MnN4O4", "space_group": "Pca2_1", "property": "refractive index and optical absorption", "method": {"name": "r²SCAN+rVV10 by independent particles, moved to HSE06's gap, without excitons, local fields, phonons or spin–orbit coupling", "program": "dft", "known_error": "We have no test on magnets, and in our tests on 54 other crystals with direct gaps over 1.2 eV, it missed the refractive index measured below the gap by 3% on average."}, "notes": ["In a magnet one shift for all transitions is crude, and those within an ion's own shell, which colour many such crystals, are missing. Local fields would lower the index and the absorption most for light polarised perpendicular to its layers. In our tests on four layered semiconductors, that index less the one within the layers was 0.2 to 0.6 too high, so a large birefringence may be half the real one, and a small one many times too small or of the wrong sign.", "The onsets share the error of HSE06's gap. We have no test on such salts of divalent manganese, and in our tests on ten ionic halides without moments, to which it gave 4 to 6 eV, HSE06 was 1.1 to 2.6 eV narrower than the measured band gap.", "Coordinates of k are in the reciprocal axes of the conventional cell.", "The remaining notes are on the crystal's structure and ground state.", "Without a U, the gap in r²SCAN+rVV10 of a compound with moments on an open d shell can be several times too narrow.", "r²SCAN+rVV10 can choose the wrong magnetic order, or give one to a crystal that really has none."], "caution": "The crystal's structure or ground state is in some doubt; see the notes after the results.", "structure": {"cell": {"a": 9.741, "b": 8.371, "c": 8.108}, "sites": [["Mn", "4a", 0.0617, 0.2474, 0], ["C", "4a", 0.1849, 0.9913, 0.4661], ["C", "4a", 0.2477, 0.7021, 0.423], ["C", "4a", 0.2496, 0.8667, 0.855], ["O", "4a", 0.0442, 0.2464, 0.7287], ["O", "4a", 0.0657, 0.9675, 0.5217], ["O", "4a", 0.0718, 0.2669, 0.2626], ["O", "4a", 0.2506, 0.1179, 0.4949], ["N", "4a", 0.1413, 0.632, 0.4984], ["N", "4a", 0.1465, 0.6021, 0.9146], ["N", "4a", 0.1836, 0.4852, 0.5371], ["N", "4a", 0.1899, 0.468, 0.986], ["H", "4a", 0.0018, 0.3299, 0.3241], ["H", "4a", 0.0546, 0.1497, 0.6622], ["H", "4a", 0.0903, 0.3306, 0.6645], ["H", "4a", 0.1486, 0.2498, 0.3362], ["H", "4a", 0.1442, 0.8998, 0.8265], ["H", "4a", 0.1907, 0.8682, 0.2403]], "relaxed_in": "r²SCAN+rVV10", "starting_structure": "a measured one from the Crystallography Open Database"}, "values": {"refractive_index_at_long_wavelengths": 1.65, "electronic_permittivity": 2.71, "refractive_index_at_589_nm": 1.66, "refractive_index_at_589_nm_by_polarisation": {"along a": 1.72, "along b": 1.71, "along c": 1.56}, "birefringence_at_long_wavelengths": 0.151, "birefringence_at_589_nm": 0.16, "abbe_number": 54, "onset_of_direct_absorption_at_1_per_μm_eV": 4.93, "onset_above_band_gap_eV": 0.17, "onset_of_direct_absorption_at_10_per_μm_eV": 6.33, "direct_absorption_at_589_nm_per_μm": 0, "efficiency_of_an_ideal_solar_cell_0.5_μm_thick_by_direct_absorption_percent": 0.0}, "ground_state": {"method": "r²SCAN+rVV10", "program": "dft", "energy_above_hull_meV_per_atom": 175, "magnetic_order": "antiferromagnetic"}, "notes_on_the_results": {"notes": ["Every transition is moved up by 1.93 eV, which makes the least direct gap 4.79 eV, as in HSE06. That is also its band gap, to within 0.02 eV.", "The transition across r²SCAN+rVV10's least direct gap, at the zone-boundary point k = (0, 0.5, 0), is forbidden or nearly so: its Kane energy 2|p|²/m is under 0.01 eV. The first transition at that point whose mean Kane energy is 1 eV or more lies 2.98 eV higher.", "Some polarisation reaches 1 per μm at 4.89 eV, and at 4.99 eV all of them do, a spread of 0.10 eV. By axis, it is first reached at 4.89 eV along a, 4.99 eV along b and 4.97 eV along c. In between, the strongest absorption falls back to 1.2 per μm, at 4.98 eV.", "Up to 12 eV, the mean ε₂, smoothed by 0.1 eV, has 5 peaks, of which the lowest in energy and the most prominent are 0.73 at 6.5 eV, 3.3 at 8.5 eV, 1.6 at 10.0 eV and 1.9 at 10.9 eV.", "The remaining notes are on the crystal's structure and ground state.", "In rougher runs, whose k-points may differ, another magnetic order lies only 2.5 meV per Mn above the one that is given, and has a gap in r²SCAN+rVV10 that is about 0.3 eV narrower."]}, "run_times": {"this_property": ["HSE06 single point with band energies (72 atoms, 3×3×3 k-mesh, bands at 8 k-points, spin-polarised): 2.6 min on 32 vCPUs (AMD EPYC).", "r²SCAN+rVV10 single point with independent-particle optics (72 atoms, 72 k-points, 36-point k-mesh for the optics, 340 bands, k·p interpolation between the k-points, spin-polarised): 3.6 min on 16 vCPUs (AMD EPYC).", "r²SCAN+rVV10 single point with independent-particle optics (72 atoms, 72 k-points, 1 k-point for the optics, 119 empty bands, spin-polarised): 4.8 min on 16 vCPUs (AMD EPYC).", "Together these used 3.7 vCPU-hours."]}}